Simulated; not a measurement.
{"formula": "La4Te7", "space_group": "P-42m", "property": "optical response and colour of a metal", "method": {"name": "r²SCAN+rVV10", "program": "dft", "known_error": "In our tests on 21 metals, its reflectance near 633 nm missed the measured one by 4 percentage points in the median, but by 19 to 28 in copper, TiN and AuAl₂, and in an earlier test by 38 in VN."}, "notes": ["The spectrum is that of independent particles, without local fields or spin–orbit coupling. The free electrons' damping isn't calculated, but taken as 0.1 eV. The transitions between bands are smeared by 0.1 eV, and their lifetimes, which would smooth peaks and dips, are left out.", "A reflectance is a flat surface's at normal incidence, and the colour is that of its mirror reflection in daylight. They and ε are means over polarisations. The film is free-standing and has that mean ε, and the sunlight is AM1.5G. The sphere is far smaller than the wavelength, and a value for a range is a mean over photon energy.", "r²SCAN+rVV10 misplaces the f levels of La, so the transitions from or to them are unreliable.", "The lowest plasmon is taken as the first energy at which ε₁ rises through zero with an ε₂ under 2, or under 5 if that zero is sharp. The strongest peak of energy loss can lie far higher."], "structure": {"cell": {"a": 6.343, "c": 9.176}, "sites": [["La", "4n", 0.2469, 0.2469, 0.272], ["Te", "1a", 0, 0, 0], ["Te", "2e", 0.5, 0, 0], ["Te", "4n", 0.2532, 0.2532, 0.6348]], "relaxed_in": "r²SCAN+rVV10", "starting_structure": "a calculated one, made by putting other elements into a structure from the Materials Project or the Crystallography Open Database and relaxing it with the learned potential PET-OMat"}, "values": {"unscreened_plasma_energy_of_free_electrons_eV": 3.48, "least_unscreened_plasma_energy_over_polarisations_eV": 0.66, "polarisation_of_plasmon_and_onset": "across c", "lowest_plasmon_eV": 1.36, "interband_onset_eV": null, "width_of_clear_window_above_plasmon_eV": 0.1, "reflectance_percent": {"450 nm": 35, "550 nm": 28, "633 nm": 25, "650 nm": 25}, "permittivity_at_633_nm": {"ε1": 8.5, "ε2": 2.7}, "interband_ε2": {"0.5 eV": 3.9, "0.75 eV": 1.1, "1 eV": 0.63, "1.25 eV": 0.64, "1.5 eV": 0.95, "2 eV": 2.7, "3 eV": 9.1, "5 eV": 11}, "colour_CIELAB": {"L*": 60, "a*": 1, "b*": -10, "C*": 10}, "sunlight_absorbed_by_an_opaque_piece_percent": 63, "daylight_through_a_10_nm_film_percent": 62, "width_of_hyperbolic_range_eV": 0.97, "absorption_of_a_small_sphere_in_water_um2_per_um3": {"400 to 700 nm": 5.9, "700 to 1350 nm": 12}, "mean_interband_ε2_from_800_to_2500_nm": 1.1}, "ground_state": {"method": "r²SCAN+rVV10", "program": "dft", "energy_above_hull_meV_per_atom": 19, "magnetic_order": "none"}, "notes_on_the_results": {"notes": ["The free electrons' plasma energy is 3.48 eV (4.2 across c and 0.7 along c). The plasmon is given for light polarised across c, where the crystal conducts best. With the transitions between bands, the lowest plasmon lies at 1.36 eV, where that polarisation's ε₁ rises through zero and ε₂, with the free electrons' part, is 1.6. By axis, the lowest plasmons are: 1.36 eV across c and none under 8 eV (a zero at 0.16 eV is too damped) along c.", "Up to 8 eV, the mean ε₂ of the transitions between bands has local peaks of 12 at 3.4 eV and 13 at 4.2 eV. For light polarised across c, the ε₂ of the transitions between bands is already over 1 at 0.3 eV, the lowest energy that is looked at, so no onset is given. But it falls under 1 higher up. Counting only energies below 5 eV, it stays there longest from 0.83 eV, and that stretch ends at 1.46 eV. It stays under 1 from the plasmon up to 1.46 eV, which is a clear window of 0.10 eV.", "At 633 nm, depending on the polarisation, it reflects 22% across c and 31% along c, a contrast of 9 points.", "Between 0.5 and 5 eV, a small sphere of it in water absorbs with its most prominent peak at 1.20 eV, where its cross-section for each volume is 50 μm² per μm³ and ε is −3.3 + 1.7i for the polarisation that absorbs most. The sphere's plasmon needs ε₁ near −3.5 and a small ε₂.", "From 0.3 eV, the lowest energy that is looked at, to 1.27 eV the crystal is hyperbolic: ε₁ is negative for one polarisation and positive for another, and in both larger in size than ε₂. The loss matters least at 0.80 eV, where ε is −21 + 4.5i across c and 8.9 + 0.57i along c. Its upper end is set by the negative ε₁, and just beyond it ε is −1.5 + 1.6i across c."]}, "run_times": {"this_property": ["r²SCAN+rVV10 single point with independent-particle optics (11 atoms, 245 k-points, 226 bands, k·p interpolation between the k-points): 3.8 min on 4 vCPUs (AMD EPYC)."]}}